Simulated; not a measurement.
{"formula": "Ca3Pt2Sb3", "space_group": "Cmcm", "property": "plasma frequency and Fermi velocity", "method": {"name": "r²SCAN", "program": "The DFT code and BoltzTraP2 26.3.1", "known_error": "In our tests on 28 metals, its plasma frequencies missed the measured ones by 13% in the median and were mostly too high, most of all in the magnets Fe and FeSn, at 1.7 and 2.6 times the measured."}, "notes": ["BoltzTraP2 interpolated the bands from 258 irreducible k-points. The sums over the Fermi surface are at 300 K, without spin–orbit coupling. The plasma frequency is Drude's, unscreened. All electrons are taken to have one mean free path λ, which isn't calculated. Correlations that make electrons heavier are left out."], "values": {"plasma_frequency_eV": 2.76, "rms_fermi_velocity_1e5_m_per_s": 5.25, "resistivity_times_mean_free_path_1e-16_ohm_m2": 36.1, "lowest_plasma_frequency_eV": 2.32, "highest_plasma_frequency_eV": 3.42, "resistivity_times_mean_free_path_along_best_axis_1e-16_ohm_m2": 25.3, "resistivity_times_mean_free_path_along_worst_axis_1e-16_ohm_m2": 46.0}, "structure": {"cell": {"a": 4.615, "b": 11.014, "c": 15.298}, "sites": [["Ca", "4c", 0, 0.1343, 0.25], ["Ca", "8f", 0, 0.4126, 0.1111], ["Pt", "8f", 0, 0.3035, 0.6027], ["Sb", "4c", 0, 0.8362, 0.25], ["Sb", "8f", 0, 0.1269, 0.0338]], "relaxed_in": "r²SCAN", "starting_structure": "a calculated one from the Alexandria database"}, "ground_state": {"method": "r²SCAN", "program": "dft", "energy_above_hull_meV_per_atom": 25, "magnetic_order": "none"}, "notes_on_the_results": {"notes": ["The plasma frequency is 3.42 eV along a, 2.41 along b and 2.32 along c, with a root mean square of 2.76. On their own k-mesh, these sums have 0.26 states per eV and atom at the Fermi level.", "The resistivity times λ is 25.3 × 10⁻¹⁶ Ω m² along a, 45.8 along b and 46.0 along c, with a harmonic mean of 36.1."]}, "run_times": {"this_property": ["r²SCAN single point with band energies, 5 runs (16 atoms, 120 k-points): from 19 s (bands at 50 k-points) to 66 s (bands at 320 k-points) on 16 vCPUs (AMD EPYC), summing to 3.9 min.", "BoltzTraP2, band interpolation and Boltzmann transport, 3 runs (16 atoms, 6 bands): from 2 s (50 irreducible k-points) to 4 s (258 irreducible k-points) on 4 vCPUs (AMD EPYC), summing to 9 s.", "Together these used 63 vCPU-minutes."]}}